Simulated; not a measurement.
{"formula": "Cs4InSbCl12", "space_group": "P4/mmm", "property": "Mössbauer parameters", "of": {"nucleus": "121Sb"}, "method": {"name": "r²SCAN+rVV10", "program": "dft", "known_error": "In our tests its isomer shifts missed 16 measured ones by 0.5 mm/s on average, and its quadrupole couplings missed 83 measured ones of various elements, three of them Sb's, by 10% in the median."}, "notes": ["The parameters are for atoms at rest. Velocities are for the γ ray of 37.13 keV. The coupling is eQVzz, for the ground level's tabulated quadrupole moment Q of −543 mb (Stone, IAEA, INDC(NDS)-0833, 2021).", "The isomer shift is against InSb, from the density at the nucleus by a straight line that is fitted to the measured shifts of 16 sites. In our tests that line put InSb itself at +0.47 mm/s, and not at zero. How well it ranks similar crystals hasn't been tested.", "Spin–orbit coupling is left out, which can move the gradients at and beside In and Sb. In our tests it moved some heavy elements' by next to nothing, and Bi's in Bi₂Se₃ by over half.", "The remaining notes are on the crystal's structure and ground state.", "The gap of a halide in r²SCAN+rVV10 is typically 25 to 35% too narrow, by our tests."], "structure": {"cell": {"a": 7.31, "c": 10.177}, "sites": [["Cs", "4i", 0, 0.5, 0.2302], ["In", "1a", 0, 0, 0], ["Sb", "1d", 0.5, 0.5, 0.5], ["Cl", "2g", 0, 0, 0.2505], ["Cl", "2h", 0.5, 0.5, 0.2651], ["Cl", "4j", 0.2445, 0.2445, 0], ["Cl", "4k", 0.268, 0.268, 0.5]], "relaxed_in": "r²SCAN+rVV10", "starting_structure": "a calculated one from the Materials Project"}, "values": {"sites": {"Sb": {"isomer_shift_mm_per_s": 4.56, "quadrupole_coupling_mm_per_s": 0.48, "Vzz_1e21_V_per_m2": -1.09, "asymmetry": 0, "Vzz_axis": "along c (towards a neighbouring Cl)"}}}, "ground_state": {"method": "r²SCAN+rVV10", "program": "dft", "energy_above_hull_meV_per_atom": 0, "magnetic_order": "none"}, "notes_on_the_results": {"notes": ["By Löwdin's projections, Sb's valence shell holds 1.27 s and 2.19 p electrons, of which the p orbital along the axis of Vzz holds 0.73 electrons, and the two across it 0.73 each on average. These counts move charge from anions to cations, so they compare only between sites with like neighbours, and to about 0.03 electron. In our tests an imbalance of under 0.2 electron followed the gradient poorly. In a few test crystals an s electron was worth about −19 mm/s of shift, and a p electron +1."]}, "run_times": {"this_property": ["r²SCAN+rVV10 single point with electric field gradients (18 atoms, 72 k-points): 56 s on 4 vCPUs (Intel Xeon).", "r²SCAN+rVV10 single point (18 atoms, 72 k-points): 59 s on 4 vCPUs (Intel Xeon).", "Together these used 7.7 vCPU-minutes."]}}